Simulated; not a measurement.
{"formula": "CoPd2Pt", "space_group": "P4/mmm", "property": "electric field gradients and quadrupole couplings", "method": {"name": "r²SCAN", "program": "our DFT code", "known_error": "These runs use our DFT code's usual PAW data, as the ground state did."}, "notes": ["The gradients are for atoms at rest. Vzz is the tensor's principal value of largest size. A coupling is the size of eQVzz/h, for the isotope's tabulated quadrupole moment Q (Stone, IAEA, INDC(NDS)-0833, 2021).", "Spin–orbit coupling is left out, which can move the gradients at and beside Pt. In our tests it moved some heavy elements' by next to nothing, and Bi's in Bi₂Se₃ by over half.", "We haven't compared a gradient at Pt with measurement, so the known error doesn't cover it.", "The gradients are those of the magnetic state, whose order, uneven filling of the orbitals or slight distortion can give a site a gradient or an asymmetry that the structure's symmetry forbids. Where it makes a site's atoms differ, the largest is given. An NQR line leaves out the hyperfine field of that order, which would split it.", "The remaining notes are on the crystal's structure and ground state.", "r²SCAN puts the magnetic metals Cr, Fe and Co too low in energy beside many of their compounds, so one that has been made can seem unstable, most of all where that element is among its competing phases.", "r²SCAN can give a metal moments that are too large, or that the real one lacks, and can choose the wrong order."], "caution": "Some of these results are doubtful; see the notes after them.", "structure": {"cell": {"a": 2.708, "c": 7.695}, "sites": [["Co", "1a", 0, 0, 0], ["Pd", "2h", 0.5, 0.5, 0.2307], ["Pt", "1b", 0, 0, 0.5]], "relaxed_in": "r²SCAN", "starting_structure": "a calculated one from the Alexandria database"}, "values": {"sites": {"Co": {"Vzz_1e21_V_per_m2": -5.71, "asymmetry": 0.0, "isotope": "59Co", "quadrupole_coupling_size_MHz": 58.0, "highest_NQR_line_MHz": 12.4}, "Pd": {"Vzz_1e21_V_per_m2": 1.45, "asymmetry": 0.0, "isotope": "105Pd", "quadrupole_coupling_size_MHz": 23.2, "highest_NQR_line_MHz": 6.95}, "Pt": {"Vzz_1e21_V_per_m2": 0.25, "asymmetry": 0.0, "Vzz_axis": "along c"}}}, "ground_state": {"method": "r²SCAN", "program": "our DFT code", "energy_above_hull_meV_per_atom": 58, "magnetic_order": "ferromagnetic"}, "notes_on_the_results": {"notes": ["By Löwdin's projections in our DFT code, Pt's d orbitals hold 9.03 electrons, and dxy + dx²−y² − (dxz + dyz)/2 − dz² is −0.10, with z along the axis of Vzz. These counts move charge from anions to cations, so they compare only between sites with like neighbours, and to about 0.03 electron. A positive imbalance makes Vzz more positive, but uneven p orbitals, which aren't counted, often outweigh it.", "The gradient at Pd and Pt is what is left of large parts that cancel. In our repeats of gradients over 0.3 × 10²¹ V/m² that passed our other checks, our DFT code's and VASP's sizes differed by over a quarter at 3 of 36 sites of Pd.", "At Co and Pd, a coarser mesh of k-points may change the gradient by up to a quarter, or by 0.04 × 10²¹ V/m² where it is small.", "The remaining notes are on the crystal's structure and ground state.", "Another structure of this formula, one from Alexandria in space group P4mm, lies 53 meV per atom below the crystal."]}, "run_times": {"this_property": ["Our DFT code, r²SCAN single point with electric field gradients (4 atoms, 17,640 k-points, spin-polarised): 2.3 min on 16 vCPUs (Intel Xeon).", "Our DFT code, r²SCAN single point with electric field gradients on a coarser k-mesh as a check (4 atoms, 6,776 k-points, spin-polarised): 1.8 min on 4 vCPUs (Intel Xeon).", "Our DFT code, r²SCAN single point (4 atoms, 4,624 k-points, spin-polarised): 1.8 min on 4 vCPUs (Intel Xeon).", "Together these used 51 vCPU-minutes."]}}